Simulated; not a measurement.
{"formula": "Sc3TiO6", "space_group": "P-1", "property": "a calculation that gave no result", "of": {"calculation": "a core-hole calculation", "settings": {"element": "Sc", "functional": "r2scan+u"}}, "method": {"name": "a core-hole calculation in r²SCAN+U, for the crystal as relaxed in r²SCAN+U (U = 1.4 eV on Ti)", "program": "dft"}, "notes": ["The remaining notes are on the crystal's structure and ground state.", "The crystal's structure is within 0.1 Å of space group R-3.", "r²SCAN+U can choose the wrong magnetic order, or give one to a crystal that really has none.", "A U can give moments to a compound with one d electron that really has none, as it does the metal SrVO₃, and VO₂, whose ions really pair.", "With a U, an order of the d orbitals can distort a crystal far more than it really does."], "caution": "The crystal's structure or ground state is in some doubt; see the notes after the results.", "structure": {"cell": {"a": 6.137, "b": 6.177, "c": 6.183, "alpha": 92.14, "beta": 92.21, "gamma": 91.6}, "sites": [["Sc", "2i", 0.0604, 0.5714, 0.7546], ["Sc", "2i", 0.2471, 0.9408, 0.4324], ["Sc", "2i", 0.4313, 0.2492, 0.9384], ["Ti", "1a", 0, 0, 0], ["Ti", "1h", 0.5, 0.5, 0.5], ["O", "2i", 0.0347, 0.9004, 0.684], ["O", "2i", 0.0985, 0.3133, 0.9634], ["O", "2i", 0.1914, 0.5869, 0.4256], ["O", "2i", 0.3105, 0.9667, 0.0961], ["O", "2i", 0.4081, 0.5748, 0.8143], ["O", "2i", 0.4253, 0.1859, 0.5923]], "relaxed_in": "r²SCAN+U (U = 1.4 eV on Ti)", "starting_structure": "a calculated one from the Alexandria database"}, "ground_state": {"method": "r²SCAN+U", "program": "dft", "energy_above_hull_meV_per_atom": 4, "magnetic_order": "ferromagnetic", "kind_of_order_is_decided_in_this_method": false}, "notes_on_the_results": {"notes": ["The DFT code gave no binding energy, since with the hole the supercell's moments or occupations changed by more than it allows for a hole.", "The remaining notes are on the crystal's structure and ground state.", "The crystal's relaxation began in space group R-3 with 20 atoms in the primitive cell, and didn't keep that symmetry.", "The magnetic order is undecided, since the lowest states are too close to rank with confidence.", "The gap depends on the order: in r²SCAN+U and on the same k-points, another state, with opposed spins and no net moment, has a gap that is 0.16 eV wider."]}, "run_times": {"this_calculation": ["r²SCAN+U single point (20 atoms, 54 k-points, spin-polarised): 16 s on 16 vCPUs (AMD EPYC).", "PBEsol+U DFPT permittivity and Born charges with their ground state (20 atoms, 90 k-points, further k-points of its own for the field's response, spin-polarised): 5.5 min on 16 vCPUs (AMD EPYC).", "pydefect, image-charge correction: 2 s on 4 vCPUs (Intel Xeon).", "r²SCAN+U ΔSCF core-level binding energy from a ground state and a core-hole run, 2 runs (40 atoms, 3×3×3 k-mesh, spin-polarised): 2.9 to 4.0 min each on 16 vCPUs (AMD EPYC).", "r²SCAN+U ΔSCF core-level binding energy from a ground state and a core-hole run, with its final state rejected (40 atoms, 3×3×3 k-mesh, spin-polarised): 3.9 min on 16 vCPUs (AMD EPYC).", "Together these used 4.4 vCPU-hours."]}}